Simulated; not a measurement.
{"title": "CF₄ breaking its C–F bond, on bare GaN(10-10)", "sort": "an etchant's dissociation", "process": "chemical etching, by neutral molecules or atoms in a vacuum, with no ions, light or solvent", "equation": "the surface + CF₄(g) → CF₃ (on 1 Ga and 1 N) + F (on 1 Ga)", "notation": "A star marks an atom that is bound to the rest of the solid, a dot a dangling bond, and (g) one molecule or atom in the gas.", "surface": "bare GaN(10-10).", "molecules": ["CF₄, carbon tetrafluoride"], "series": [{"series": "A molecule breaks one of its bonds on a bare surface (the surface: bare GaN(10-10))", "what_changes": "the etchant", "here": "CF₄"}, {"series": "A molecule breaks one of its bonds on a bare surface (the etchant: CF₄)", "what_changes": "the surface and its site", "here": "bare GaN(10-10)"}], "method": {"slab": "The slab was cut from the bulk crystal, with 4 bilayers and a bare, relaxed back. The lowest 2 are held. For this record DFT relaxed all but the 48 held atoms of the slab's 96 (Ga₄₈N₄₈), in a periodic cell of 10.85 by 10.35 Å at 118° (0.99 nm²) that is 27.5 Å high. The cell's sides and the held atoms' places were set beforehand, with our DFT code, another plane-wave PAW code.", "dft": "Plane-wave PAW DFT in VASP 6.6.1, with a cutoff of 500 eV, the Γ point alone, Gaussian smearing of 0.01 eV and a dipole correction. Each gas is one molecule in a box, at the same cutoff. The PAW datasets are VASP's C_GW_new, F_GW_new, Ga_d and N_GW_new, whose projectors are applied in real space on slabs. Structures were converged on r²SCAN+rVV10's own forces, to 0.03 eV/Å unless a doubt says otherwise, by our optimiser, in which a learned potential only chooses the next point. Each energy is then a single point from a fresh start, with its total moment held at a whole number. Where a closed shell on a slab had orbitals that polarise easily, or a narrow gap, a start with opposed moments was tried too, and a triplet if that won, if the gap was narrow or, in r²SCAN+rVV10, if one atom had filled and empty levels close together. A molecule with a small gap was tried at other total moments. Other methods began from r²SCAN+rVV10's moments, and on a slab kept an open shell's total. The lowest state is given, and that search can miss a lower one. The values in HSE06-D3(BJ), rev-vdW-DF2 and RPBE are such single points on r²SCAN+rVV10's structures, and not those methods' own minima or saddles. RPBE has no dispersion term, so can put a state that dispersion binds, as it does a large adsorbed molecule, far too high. Short launches in RPBE start each run, seed its spins, and print the charges of r²SCAN+rVV10's orbitals, which they then hold still. Their energies and forces, of which VASP can warn, aren't used. HSE06's exact exchange is on VASP's coarser grid (PRECFOCK = Fast), which by an estimate puts about 1% of such cases off by 0.02 to 0.05 eV, or over 10% of a small value.", "search": "Paths were searched with the potential PET-MAD (PET-MAD-S 1.6, learned from r²SCAN without spin), with D3(BJ) added. From 3 choices of reacting atoms it relaxed 94 poses with the bonds half made, tried to climb from 1 of them to saddles, and drove the bonds from 10 other starts, and found 11 paths, repeats included. 5 of the lowest paths were then tried in DFT. The record gives one that runs downhill from the gas if there is one, and otherwise the lowest, preferring those without side reactions. Each saddle has a negative curvature in DFT, and was followed down on both sides. A lower path, or another reaction altogether, may exist. Any barrier between the gas and the path's start wasn't searched for in DFT. Beside those counts, a second search from 20 new starts, with another learned potential, offered DFT two further paths. The lowest product was sought from poses of the whole gas, and then by 209 relaxations in another learned potential, with the fragments set down at random sites or as in like cases' products. DFT relaxed 2 of the forms that those searches gave. The times that are listed leave out those searches' runs on the potentials.", "zero_point_terms": "They are harmonic, from the vibrations of 11 atoms at and around the reacting bonds, with all the others held. DFT's are from central differences of 0.03 Å, which soften the turning of an X–H, so that a free H₂'s or HF's reads up to about 200i cm⁻¹. "}, "known_errors": ["This sort of step hasn't been checked against measurements. Where 17 saddles from the same search were set against experiments, mostly for small molecules on silicon and metals, r²SCAN+rVV10's energy from the gas was off by 0.38 eV on average (70% of their mean size), and too low in 16. These checks, and any counts of repeated searches, are from calculations in our DFT code, another code. The quickest 26 of 28 steps that were searched afresh in both codes had the same sort of outcome, though in one a search found only a part of the path. Their r²SCAN+rVV10 barriers and other energies differed by a mean 0.018 eV (under 2%), and by at most 0.05 eV but for two reaction energies (0.13 and 0.28 eV), whose searches probably found different products. The other 2 weren't compared.", "In a random 44 steps with a whole barrier, a harder search from another seed moved that by a mean 0.04 eV (3%), and lowered no highest saddle by over 0.05 eV, but in two it found only a barrier 0.3 or 0.5 eV (5 or 48%) higher. Of eight with a partial or stray path, it lowered one by 1.05 eV (75% of those barriers' mean). Of 11 with no barrier, it gave a saddle in one. ", "Energies are electronic ones, extrapolated to no smearing, with no zero-point, thermal or entropy terms and no spin–orbit coupling. They hold for this slab and coverage, and the slab's size wasn't varied for this case.", "The usual search tries only some starts, at nearby pairs of sites, so for a dissociation it can miss a much easier route, such as an attack from another side or by a farther atom."], "reacting_bonds": {"mechanism_searched": "One C–F bond parts. The halves were drawn towards open atoms of the surface, but are free to end anywhere, or to part further.", "site_and_mechanism": "with F drawn to Ga and C to N", "bonds_to_break": ["F98–C97"], "pairs_that_the_search_drew_together": ["Ga85–F98", "N91–C97"]}, "outcome": "One saddle was found on the path.", "values": [{"quantity": "barrier", "definition": "The energy of the saddle less that of the adsorbed complex. The path itself starts 0.04 eV above the latter, and no barrier between those two was calculated.", "eV": {"r²SCAN+rVV10": 1.69, "HSE06-D3(BJ)": 2.05, "rev-vdW-DF2": 1.54, "RPBE": 1.79}, "agreement": "The slab's 3 methods with dispersion span 0.51 eV, or 30% of r²SCAN+rVV10's value.", "zero_point_term_to_add_eV": {"r²SCAN+rVV10": -0.04}}, {"quantity": "saddle's energy from the gas", "definition": "The energy of the saddle less that of the reactants apart. It's negative where the saddle lies below the gas's level.", "eV": {"r²SCAN+rVV10": 1.37, "HSE06-D3(BJ)": 1.82, "rev-vdW-DF2": 1.34, "RPBE": 1.97}, "agreement": "The slab's 3 methods with dispersion agree on the sign, and span 0.48 eV, or 35% of r²SCAN+rVV10's value. RPBE, without dispersion, has the same sign as r²SCAN+rVV10.", "zero_point_term_to_add_eV": {"r²SCAN+rVV10": -0.03}}, {"quantity": "reverse barrier", "definition": "The energy of the saddle less that of the path's end.", "eV": {"r²SCAN+rVV10": 4.26, "HSE06-D3(BJ)": 4.48, "rev-vdW-DF2": 3.92, "RPBE": 3.75}, "agreement": "The slab's 3 methods with dispersion span 0.56 eV, or 13% of r²SCAN+rVV10's value.", "zero_point_term_to_add_eV": {"r²SCAN+rVV10": -0.03}}, {"quantity": "largest rise", "definition": "Each method's own largest rise from one state to a later one, between the reactants and the products, among the states that it calculated. In r²SCAN+rVV10 it's from the adsorbed complex to the saddle.", "eV": {"r²SCAN+rVV10": 1.69, "HSE06-D3(BJ)": 2.05, "rev-vdW-DF2": 1.54, "RPBE": 1.97}, "agreement": "The slab's 3 methods with dispersion span 0.51 eV, or 30% of r²SCAN+rVV10's value.", "zero_point_term_to_add_eV": {"r²SCAN+rVV10": -0.04}}, {"quantity": "adsorption energy", "definition": "The energy of the adsorbed complex less that of the reactants apart. It's negative where the gas binds, before it reacts. Only places near the reacting sites were searched.", "eV": {"r²SCAN+rVV10": -0.32, "HSE06-D3(BJ)": -0.23, "rev-vdW-DF2": -0.2, "RPBE": 0.18}, "agreement": "The slab's 3 methods with dispersion agree on the sign, and span 0.12 eV, or 38% of r²SCAN+rVV10's value. RPBE, without dispersion, has the opposite sign to r²SCAN+rVV10.", "zero_point_term_to_add_eV": {"r²SCAN+rVV10": 0.01}}, {"quantity": "reaction energy", "definition": "The energy of the path's end less that of the reactants apart. It's negative where the step releases energy. The product is the minimum in which this path ends, and may not be the lowest.", "eV": {"r²SCAN+rVV10": -2.89, "HSE06-D3(BJ)": -2.66, "rev-vdW-DF2": -2.58, "RPBE": -1.78}, "agreement": "The slab's 3 methods with dispersion agree on the sign, and span 0.31 eV, or 11% of r²SCAN+rVV10's value. RPBE, without dispersion, has the same sign as r²SCAN+rVV10.", "zero_point_term_to_add_eV": {"r²SCAN+rVV10": 0.0}}], "rate_constants": {"about": "log₁₀ of rates in s⁻¹ over one saddle at one site, by harmonic transition-state theory. Each takes its method's energies, and r²SCAN+rVV10's quantum vibrations of the atoms that the zero-point terms cover, with those under 50 cm⁻¹ raised to that. The spread is that of the methods with dispersion. It isn't the whole error, since tunnelling, other paths, anharmonic motion and the other atoms' entropy are left out. None is given where a barrier is too low for the theory, or from a molecule that the method binds by under 3kT. They haven't been checked against measurements, and aren't rates of growth or etching.", "tables": [{"of": "From the gas over the saddle. It's for a free site and an ideal gas at 1 Torr, and holds while adsorbed molecules mostly desorb again. None is given where they would mostly fill the site.", "rates": [{"celsius": 25, "log10_per_second": {"r²SCAN+rVV10": -21.2, "HSE06-D3(BJ)": -28.9, "rev-vdW-DF2": -20.8, "RPBE": -31.5}, "spread_in_decades": 8.1}, {"celsius": 250, "log10_per_second": {"r²SCAN+rVV10": -11.1, "HSE06-D3(BJ)": -15.4, "rev-vdW-DF2": -10.8, "RPBE": -16.9}, "spread_in_decades": 4.6}, {"celsius": 600, "log10_per_second": {"r²SCAN+rVV10": -5.4, "HSE06-D3(BJ)": -8.0, "rev-vdW-DF2": -5.3, "RPBE": -8.9}, "spread_in_decades": 2.7}]}, {"of": "From the adsorbed complex over the saddle. The molecule can desorb instead, so this doesn't rank gases by how readily they react.", "rates": [{"celsius": 25, "log10_per_second": {"r²SCAN+rVV10": -15.9, "HSE06-D3(BJ)": -22.1, "rev-vdW-DF2": -13.5, "RPBE": null}, "spread_in_decades": 8.6}, {"celsius": 250, "log10_per_second": {"r²SCAN+rVV10": -3.9, "HSE06-D3(BJ)": -7.4, "rev-vdW-DF2": -2.5, "RPBE": null}, "spread_in_decades": 4.9}, {"celsius": 600, "log10_per_second": {"r²SCAN+rVV10": 2.5, "HSE06-D3(BJ)": null, "rev-vdW-DF2": null, "RPBE": null}}]}, {"of": "Backwards from the path's end over the saddle.", "rates": [{"celsius": 25, "log10_per_second": {"r²SCAN+rVV10": -58.3, "HSE06-D3(BJ)": -61.9, "rev-vdW-DF2": -52.6, "RPBE": -49.6}, "spread_in_decades": 9.3}, {"celsius": 250, "log10_per_second": {"r²SCAN+rVV10": -27.3, "HSE06-D3(BJ)": -29.4, "rev-vdW-DF2": -24.1, "RPBE": -22.4}, "spread_in_decades": 5.3}, {"celsius": 600, "log10_per_second": {"r²SCAN+rVV10": -10.9, "HSE06-D3(BJ)": -12.1, "rev-vdW-DF2": -9.0, "RPBE": -7.9}, "spread_in_decades": 3.1}]}]}, "notes": ["A separate search over sites and conformers found no product of this equation alone that lies more than 0.05 eV below this path's."], "states": {"about": "All of these are r²SCAN+rVV10's, unless a key names another method. An atom's number is its place in the cell, and a bonded neighbour is any atom within about 1.3 times the sum of the covalent radii, which at a saddle can be a mere contact. Energies count from the surface before the step, with any arriving gas far away. An imaginary wavenumber is from DFT's curvature along a direction that the optimiser's model gave, so its size is roughly a lower limit. Stiff vibrations are the harmonic ones above 1300 cm⁻¹, of the atoms around the reacting bonds alone. A slab's gap and edges are those of the whole thin slab at its k-points, surface states and underside included, so they aren't the material's own. Where a molecule has no bound empty level, its LUMO is a state of its box. The dipole is the whole cell's, and is positive where its positive end is on top. Bader's charges are from VASP's smooth valence density, in basins that critic2 found, and in tests lay up to 0.23 e from those of our DFT code (about 6% of Si's, and 10% of H's). ", "in_order": [{"state": "the surface before the step", "is": "a minimum", "bonded_neighbours_Å": {"Ga85": "N91 1.81, N79 1.90, N81 1.90", "N91": "Ga85 1.81, Ga76 1.89, Ga74 1.89"}, "bader_charges_e": {"Ga85": 1.5, "N91": -1.53}, "gap_eV": {"r²SCAN+rVV10": 1.91, "HSE06-D3(BJ)": 2.82}, "band_edges_from_the_vacuum_eV": {"r²SCAN+rVV10": {"highest_filled": -5.87, "lowest_empty": -3.95}, "HSE06-D3(BJ)": {"highest_filled": -6.3, "lowest_empty": -3.49}}, "dipole_e_Å": -0.01}, {"state": "the arriving gas", "is": "a molecule of CF₄", "lengths_Å": {"F98–C97": 1.32}, "bonded_neighbours_Å": {"C97": "F100 1.32, F101 1.32, F98 1.32, F99 1.32", "F98": "C97 1.32"}, "bader_charges_e": {"C97": 2.64, "F98": -0.66}, "homo_lumo_gap_eV": {"r²SCAN+rVV10": 10.78, "HSE06-D3(BJ)": 11.86}}, {"state": "the adsorbed complex", "is": "a minimum off the path, the lowest that was found with the gas whole, which may lie at another site", "energy_eV": -0.32, "lengths_Å": {"F98–C97": 1.35, "F98–Ga85": 2.59, "F101–Ga90": 3.34}, "bonded_neighbours_Å": {"Ga85": "N91 1.81, N81 1.90, N79 1.90", "Ga90": "N96 1.81, N79 1.90, N84 1.90", "C97": "F99 1.31, F100 1.32, F101 1.32, F98 1.35", "F98": "C97 1.35", "F101": "C97 1.32"}, "bader_charges_e": {"Ga85": 1.54, "Ga90": 1.5, "C97": 2.63, "F98": -0.68, "F101": -0.67, "sum over the atoms from the gas": -0.03}, "gap_eV": {"r²SCAN+rVV10": 1.93, "HSE06-D3(BJ)": 2.84}, "dipole_e_Å": 0.12}, {"state": "the path's start", "is": "a minimum", "energy_eV": -0.28, "lengths_Å": {"F98–C97": 1.36, "Ga85–F98": 2.49, "N91–C97": 3.52}}, {"state": "the saddle", "is": "a saddle", "energy_eV": 1.37, "lengths_Å": {"F98–C97": 1.92, "Ga85–F98": 1.89, "N91–C97": 2.43}, "imaginary_wavenumber_per_cm": 288, "stiff_vibrations_per_cm": [1333], "bonded_neighbours_Å": {"Ga85": "N91 1.86, N81 1.91, N79 1.92, F98 1.89", "N91": "Ga85 1.86, Ga76 1.89, Ga74 1.89", "C97": "F99 1.29, F101 1.31, F100 1.31", "F98": "Ga85 1.89"}, "bader_charges_e": {"Ga85": 1.7, "N91": -1.46, "C97": 2.32, "F98": -0.64, "sum over the atoms from the gas": -0.26}, "gap_eV": {"r²SCAN+rVV10": 1.4, "HSE06-D3(BJ)": 2.22}, "dipole_e_Å": 0.09}, {"state": "the path's end", "is": "a minimum", "energy_eV": -2.89, "lengths_Å": {"F98–C97": 2.92, "Ga85–F98": 1.77, "N91–C97": 1.38}, "bonded_neighbours_Å": {"Ga85": "F98 1.77, N81 1.92, N79 1.92, N91 2.04", "N91": "C97 1.38, Ga74 2.01, Ga76 2.01, Ga85 2.04", "C97": "F100 1.33, F99 1.33, F101 1.49, N91 1.38", "F98": "Ga85 1.77"}, "bader_charges_e": {"Ga85": 1.75, "N91": -1.44, "C97": 2.18, "F98": -0.73, "sum over the atoms from the gas": -0.53}, "gap_eV": {"r²SCAN+rVV10": 1.96, "HSE06-D3(BJ)": 2.85}, "dipole_e_Å": -0.41, "other_bonds_since_the_reactants": "Ga86–F101 formed"}]}, "structures": {"about": "Positions in Å of the reacting groups and the atoms that hold them, with the vacuum along +z. The minima and saddles are r²SCAN+rVV10's. The slab is periodic in its plane, so two bonded atoms may be printed a cell apart.", "the path's start": "Ga74 -4.93 9.09 14.34; Ga76 -2.14 10.60 14.34; N79 -3.39 6.25 14.25; N81 -0.60 7.76 14.25; Ga85 -2.38 7.72 14.89; Ga86 -4.85 12.27 14.89; N91 -3.24 9.30 15.16; C97 -2.50 7.81 18.25; F98 -1.99 7.05 17.25; F99 -3.81 7.89 18.10; F100 -2.22 7.21 19.40; F101 -1.95 9.00 18.21", "the saddle": "Ga74 -4.94 9.08 14.32; Ga76 -2.13 10.60 14.31; N79 -3.39 6.25 14.25; N81 -0.60 7.76 14.24; Ga85 -2.34 7.65 15.03; Ga86 -4.86 12.28 14.87; N91 -3.23 9.29 15.11; C97 -3.12 9.24 17.54; F98 -2.25 7.64 16.91; F99 -4.38 8.95 17.50; F100 -2.60 8.92 18.70; F101 -2.81 10.49 17.32", "the path's end": "Ga74 -5.00 9.06 14.27; Ga76 -2.09 10.65 14.27; N79 -3.38 6.28 14.26; N81 -0.63 7.77 14.26; Ga85 -2.29 7.54 15.20; Ga86 -4.84 12.23 14.95; N91 -3.26 9.34 15.25; C97 -3.47 9.72 16.56; F98 -2.09 7.17 16.91; F99 -4.28 8.95 17.27; F100 -2.38 9.97 17.27; F101 -4.18 11.03 16.63"}, "run_times": ["search for the step's paths with the learned potential PET-MAD and D3(BJ) (101 atoms): 1,385 s on 16 vCPUs (AMD EPYC).", "starts for a second search with the learned potential PET-MAD and D3(BJ) (101 atoms): 361 s on 8 vCPUs (AMD EPYC).", "searches for saddles and their ends with a learned potential, and not DFT (101 atoms): 170 s on one shared H100.", "single points on a second search's paths with the learned potential PET-MAD and D3(BJ) (101 atoms): 43 s on 4 vCPUs (AMD EPYC).", "r²SCAN+rVV10 relaxation in VASP, with the learned potential PET-MAD choosing the steps, 5 runs (96 to 101 atoms): 365 to 815 s each on 32 vCPUs (AMD EPYC, Intel Xeon).", "r²SCAN+rVV10 single point in VASP, after a rough start in RPBE, 8 runs (96 to 101 atoms): 306 to 2,654 s each on 32 vCPUs (AMD EPYC, Intel Xeon).", "r²SCAN+rVV10 relaxation of a molecule in VASP, with the learned potential PET-MAD choosing the steps (5 atoms): 335 s on 8 vCPUs (AMD EPYC).", "r²SCAN+rVV10 single point of a molecule in VASP, after a rough start in RPBE (5 atoms): 136 s on 8 vCPUs (AMD EPYC).", "r²SCAN+rVV10 search for saddles and their ends in VASP, with the learned potential PET-MAD choosing the steps (101 atoms): 8,546 s on 32 vCPUs (AMD EPYC).", "rev-vdW-DF2 single point of a molecule in VASP, after a rough start in RPBE (5 atoms): 41 s on 8 vCPUs (AMD EPYC).", "RPBE single point of a molecule in VASP, after a rough start in RPBE (5 atoms): 19 s on 8 vCPUs (AMD EPYC).", "HSE06-D3(BJ) single point of a molecule in VASP, after a rough start in RPBE (5 atoms): 29 s on 8 vCPUs (AMD EPYC).", "rev-vdW-DF2 single point in VASP, after a rough start in RPBE, 4 runs (96 to 101 atoms): 275 to 585 s each on 16 vCPUs (AMD EPYC, Intel Xeon).", "RPBE single point in VASP, after a rough start in RPBE, 4 runs (96 to 101 atoms): 197 to 645 s each on 16 vCPUs (AMD EPYC).", "HSE06-D3(BJ) single point in VASP, after a rough start in RPBE, 4 runs (96 to 101 atoms): 664 to 3,123 s each on 32 vCPUs (AMD EPYC, Intel Xeon).", "r²SCAN+rVV10 force constants by finite differences in VASP, 4 runs (96 to 101 atoms): 5,651 to 8,056 s each on 32 vCPUs (AMD EPYC).", "r²SCAN+rVV10 force constants by finite differences in VASP (5 atoms): 697 s on 8 vCPUs (AMD EPYC)."]}